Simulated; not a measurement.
{"material": "amorphous SiO₂/largely crystalline HfO₂ with an oxide layer of 75% Ba and 25% Ga", "family": "dipole layers between amorphous silica and largely crystalline hafnia", "design": {"dopant": "Ba", "codopant": "Ga", "share": 25}, "added_cations_1e14_per_cm2": {"Ba": 5.44, "Ga": 1.81}, "method": "Learned potentials made this structure. NEP89 quenched the two films, and PET-MAD relaxed them, and then, with every mass set to 25 u, melted the middle of the stack at 5000 K, held it at 3200 K for 4.5 ps, cooled it to 1400 K in 9 ps and then to 100 K, and relaxed it. r²SCAN at 500 eV (PAW, Γ point, dipole correction) then relaxed it for up to 12 steps, towards 0.12 eV/Å. Atoms tagged 0 stayed where the potentials put them, and those tagged 2 moved as one body. The undoped stacks' and crystalline oxides' values were calculated beforehand in the DFT code, with the same PAW files. A threshold shift is the vacuum step of a blank, which is the same stack with a layer of HfO₂, less this stack's.", "check_against_measurements": "This method missed its check: for six elements, differences between mean shifts were 0.32 V off, where 0.25 was allowed and predicting no change gives 0.44. That supports a large change's direction, and not its size. The other quantities are unchecked. No measured shift was compared for Ba. No measured shift was compared for Ga.", "limits": "There is no silicon channel, gate metal or fixed charge, and the layer was put at the interface by hand. The potentials have no explicit long-range electrostatics. PET-MAD's energies favour large dipoles more than r²SCAN's do, so it probably exaggerates differences between layers. The slab's free faces can set its gap. The melt's height is fixed by an assumed volume for each oxide, which the added thickness mostly repeats.", "note": "This is one small glass. Its step scatters from glass to glass by 0.6 to 1.2 V, depending on the layer, so only the mean of many is a prediction. A state's shares are as the DFT code divides it among the atoms, and another division would give other shares.", "zero_of_the_shifts": "The blank only adds HfO₂ to HfO₂, which should shift nothing, yet its vacuum step lies 0.26 ± 0.05 V from that of the stack with no layer, for an unknown cause. So the zero of these shifts is unsure by about that much, and those from the blank were mostly more negative than the measured ones.", "threshold_shift_of_all_cells_V": {"mean": -0.986, "standard_error": 0.088, "cells": 128, "mean_from_the_stack_with_no_layer": -0.721}, "r2SCAN": {"vacuum_step_hafnia_less_silica_eV": -1.497, "slab_gap_eV": 4.245, "highest_filled_state_shares": {"Si": 0.0, "O": 0.93, "Hf": 0.04, "Ba": 0.02, "Ga": 0.0}, "lowest_empty_state_shares": {"Si": 0.0, "O": 0.4, "Hf": 0.6, "Ba": 0.0, "Ga": 0.0}, "threshold_shift_V": -0.645, "largest_force_left_eV_per_angstrom": 0.056, "dopants": {"Ba": {"effective_coordination_number": 5.41, "oxygen_bond_angstrom": 2.695, "share_of_its_oxygens_on_Si": 0.59, "share_of_its_oxygens_on_Hf": 0.37}, "Ga": {"effective_coordination_number": 3.96, "oxygen_bond_angstrom": 1.842, "share_of_its_oxygens_on_Si": 0.71, "share_of_its_oxygens_on_Hf": 0.0}}, "Si_O_Si_bridges": 41, "oxygens_on_one_Si": 14, "O_O_bonds": 0}, "structure_from_the_learned_potentials": {"cell_angstrom": [10.5, 10.5, 29.0], "elements": "Si Si O O O Si O Si Si O O Si O O Si O O O O O O Si O O Si Si Si Si O O O Si O O O O Si O Si O O O O O Si O O O Si O O Si O Si O O Si O O O Si O Si O O O O O Si O Si O Hf O Hf O O O O O O O O O Hf Hf Hf Hf O O O O O O O Hf Hf Hf O O O O O Hf Hf O O O O Hf O Hf O O O Hf O Hf Hf O Hf O O Hf O O O O Hf Hf Hf O Hf O O O O O Hf O Hf O O O Ba O O O Ba O O Ga Ba Ba Ba O O O O Ba Ga", "tags": "11010011101110000100101101000010011000100000001101111100010111110011101111111111112121212122211211222122222122221212212212121221212111212111122211111111111111111", "positions_angstrom": [[9.979, 4.39, 15.057], [5.731, 7.563, 9.379], [6.332, 1.3, 5.038], [6.319, 8.092, 10.742], [5.314, 8.679, 8.246], [4.929, 1.329, 5.892], [5.364, 4.794, 12.493], [1.436, 2.258, 10.102], [0.755, 2.315, 13.098], [9.841, 3.925, 6.766], [1.496, 0.633, 10.486], [9.324, 10.444, 12.842], [2.039, 8.386, 11.085], [1.359, 10.039, 5.285], [8.41, 9.022, 7.233], [3.289, 8.158, 5.466], [5.456, 6.79, 6.262], [10.314, 9.388, 9.996], [3.045, 9.826, 7.478], [9.927, 9.384, 6.804], [4.562, 6.512, 9.813], [8.284, 3.799, 7.227], [5.707, 2.443, 9.425], [0.008, 5.273, 16.351], [10.483, 0.13, 5.93], [10.012, 6.774, 13.233], [7.74, 1.018, 5.813], [6.879, 6.454, 6.956], [4.402, 2.863, 5.972], [0.426, 1.409, 6.8], [2.188, 5.822, 10.013], [3.821, 6.833, 6.245], [3.861, 0.31, 5.202], [2.777, 6.305, 16.358], [9.343, 5.403, 13.944], [8.003, 7.577, 6.628], [0.567, 2.962, 7.192], [3.082, 6.84, 7.723], [1.981, 6.738, 11.372], [7.867, 2.301, 6.799], [8.279, 9.181, 8.825], [9.19, 0.723, 5.059], [6.716, 6.516, 8.576], [3.444, 5.372, 5.618], [4.472, 10.071, 8.251], [1.948, 3.514, 6.617], [7.614, 2.636, 18.167], [4.342, 0.15, 9.772], [2.856, 9.693, 5.848], [0.425, 7.438, 14.38], [1.883, 1.411, 13.779], [3.417, 5.813, 8.921], [8.702, 1.184, 9.468], [4.126, 5.7, 15.786], [8.104, 3.951, 8.819], [0.556, 2.949, 8.81], [3.469, 4.04, 6.568], [0.975, 2.892, 11.554], [7.447, 10.14, 6.595], [8.688, 7.488, 12.749], [4.267, 5.581, 13.35], [3.021, 2.523, 9.786], [1.003, 9.671, 11.031], [0.508, 6.364, 11.967], [3.98, 4.497, 8.073], [5.157, 0.792, 7.426], [0.277, 9.739, 12.501], [9.799, 1.51, 13.101], [4.447, 1.795, 10.145], [7.414, 4.981, 6.531], [8.89, 10.173, 9.935], [8.34, 10.225, 11.518], [7.53, 6.609, 19.776], [0.837, 10.174, 18.665], [7.742, 1.279, 19.783], [9.791, 8.584, 16.715], [3.783, 10.498, 18.522], [5.966, 2.772, 20.26], [3.649, 4.605, 14.558], [7.931, 10.417, 18.189], [5.749, 5.413, 19.805], [9.363, 2.652, 20.244], [2.421, 9.563, 23.953], [7.533, 7.929, 18.281], [2.419, 2.879, 22.427], [0.965, 7.236, 16.279], [5.918, 8.128, 22.433], [9.425, 9.078, 18.674], [4.169, 6.725, 21.947], [2.688, 5.385, 19.739], [9.42, 9.559, 23.958], [7.669, 9.247, 22.14], [2.418, 1.503, 23.9], [9.37, 7.657, 20.204], [4.602, 2.61, 18.018], [4.171, 0.214, 23.525], [2.506, 8.996, 18.368], [9.388, 3.813, 17.945], [2.42, 6.754, 23.902], [0.669, 9.246, 22.137], [0.672, 6.726, 21.946], [2.077, 8.967, 16.43], [0.669, 3.997, 22.134], [5.919, 2.88, 22.427], [7.67, 0.212, 23.526], [2.417, 4.312, 23.954], [7.668, 6.727, 21.947], [0.147, 2.232, 17.922], [4.168, 1.476, 21.943], [7.67, 5.463, 23.526], [0.672, 1.475, 21.942], [9.42, 2.879, 22.427], [0.917, 7.475, 18.34], [5.921, 4.308, 23.956], [5.95, 0.252, 19.802], [4.169, 5.463, 23.528], [7.671, 1.475, 21.943], [5.915, 9.297, 18.336], [0.67, 5.462, 23.525], [9.42, 6.75, 23.9], [0.491, 1.424, 19.75], [4.17, 3.997, 22.139], [4.306, 7.891, 18.276], [9.42, 8.129, 22.431], [9.399, 0.085, 20.164], [4.173, 9.249, 22.136], [9.42, 1.499, 23.896], [0.569, 3.539, 14.196], [2.421, 8.13, 22.43], [4.281, 1.56, 19.698], [0.67, 0.214, 23.523], [5.822, 2.137, 14.174], [4.174, 6.675, 19.879], [2.377, 2.174, 20.197], [5.919, 9.557, 23.961], [2.5, 8.012, 20.308], [9.42, 4.31, 23.954], [4.886, 6.61, 14.544], [6.036, 3.977, 18.431], [5.968, 9.617, 16.434], [0.958, 6.286, 19.923], [5.921, 1.497, 23.895], [7.67, 3.997, 22.137], [5.917, 6.748, 23.902], [3.703, 2.132, 15.457], [5.172, 5.068, 16.829], [5.964, 7.914, 20.32], [8.951, 3.436, 15.859], [0.413, 0.294, 15.819], [4.726, 1.748, 11.743], [10.258, 4.966, 19.279], [5.916, 2.97, 12.573], [7.778, 5.703, 11.06], [7.416, 1.249, 15.842], [5.73, 9.841, 12.343], [7.439, 3.133, 11.577], [7.79, 5.18, 18.326], [3.158, 6.369, 12.457], [8.524, 10.031, 14.163], [7.629, 7.717, 15.484], [7.5, 2.53, 9.837]]}, "structure_after_r2SCAN": {"cell_angstrom": [10.5, 10.5, 29.0], "elements": "Si Si O O O Si O Si Si O O Si O O Si O O O O O O Si O O Si Si Si Si O O O Si O O O O Si O Si O O O O O Si O O O Si O O Si O Si O O Si O O O Si O Si O O O O O Si O Si O Hf O Hf O O O O O O O O O Hf Hf Hf Hf O O O O O O O Hf Hf Hf O O O O O Hf Hf O O O O Hf O Hf O O O Hf O Hf Hf O Hf O O Hf O O O O Hf Hf Hf O Hf O O O O O Hf O Hf O O O Ba O O O Ba O O Ga Ba Ba Ba O O O O Ba Ga", "tags": "11010011101110000100101101000010011000100000001101111100010111110011101111111111112121212122211211222122222122221212212212121221212111212111122211111111111111111", "positions_angstrom": [[10.251, 4.549, 14.831], [5.738, 7.575, 9.388], [6.332, 1.3, 5.038], [6.336, 8.095, 10.75], [5.314, 8.679, 8.246], [4.929, 1.329, 5.892], [5.394, 4.855, 12.259], [1.535, 2.283, 9.999], [0.947, 2.428, 12.938], [9.841, 3.925, 6.766], [1.586, 0.671, 10.384], [9.478, 10.563, 12.708], [2.108, 8.409, 10.912], [1.359, 10.039, 5.285], [8.41, 9.022, 7.233], [3.289, 8.158, 5.466], [5.456, 6.79, 6.262], [10.399, 9.446, 9.854], [3.045, 9.826, 7.478], [9.927, 9.384, 6.804], [4.56, 6.531, 9.804], [8.284, 3.799, 7.227], [5.778, 2.402, 9.39], [0.325, 5.459, 16.079], [10.483, 0.13, 5.93], [10.095, 6.886, 13.024], [7.74, 1.018, 5.813], [6.879, 6.454, 6.956], [4.402, 2.863, 5.972], [0.426, 1.409, 6.8], [2.192, 5.782, 9.937], [3.821, 6.833, 6.245], [3.861, 0.31, 5.202], [3.07, 6.545, 16.168], [9.485, 5.504, 13.753], [8.003, 7.577, 6.628], [0.567, 2.962, 7.192], [3.082, 6.84, 7.723], [2.01, 6.776, 11.228], [7.867, 2.301, 6.799], [8.279, 9.181, 8.825], [9.19, 0.723, 5.059], [6.716, 6.516, 8.576], [3.444, 5.372, 5.618], [4.472, 10.071, 8.251], [1.948, 3.514, 6.617], [8.006, 2.85, 17.865], [4.367, 0.136, 9.769], [2.856, 9.693, 5.848], [0.604, 7.537, 14.088], [2.054, 1.506, 13.616], [3.442, 5.81, 8.899], [8.771, 1.208, 9.335], [4.392, 5.916, 15.565], [8.104, 3.951, 8.819], [0.556, 2.949, 8.81], [3.469, 4.04, 6.568], [1.146, 2.989, 11.415], [7.447, 10.14, 6.595], [8.748, 7.607, 12.624], [4.358, 5.687, 13.147], [3.107, 2.514, 9.634], [1.095, 9.705, 10.886], [0.5, 6.446, 11.726], [3.98, 4.497, 8.073], [5.157, 0.792, 7.426], [0.394, 9.805, 12.361], [9.984, 1.623, 12.966], [4.496, 1.781, 10.092], [7.414, 4.981, 6.531], [8.97, 10.214, 9.842], [8.46, 10.321, 11.425], [7.962, 6.821, 19.422], [1.259, 10.412, 18.302], [8.156, 1.489, 19.434], [10.125, 8.762, 16.393], [4.156, 10.726, 18.176], [6.374, 3.005, 19.911], [3.842, 4.763, 14.435], [8.345, 10.638, 17.845], [6.17, 5.645, 19.486], [9.795, 2.893, 19.836], [2.851, 9.801, 23.584], [7.946, 8.15, 17.957], [2.849, 3.117, 22.058], [1.246, 7.455, 15.954], [6.349, 8.366, 22.064], [9.849, 9.298, 18.357], [4.6, 6.963, 21.578], [3.083, 5.624, 19.346], [9.851, 9.797, 23.588], [8.099, 9.485, 21.771], [2.849, 1.741, 23.53], [9.778, 7.915, 19.878], [5.036, 2.817, 17.678], [4.602, 0.452, 23.155], [2.912, 9.199, 17.953], [9.782, 4.007, 17.708], [2.85, 6.991, 23.533], [1.1, 9.484, 21.768], [1.102, 6.964, 21.577], [2.388, 9.181, 16.038], [1.099, 4.234, 21.765], [6.35, 3.118, 22.058], [8.101, 0.45, 23.156], [2.847, 4.55, 23.585], [8.098, 6.965, 21.577], [0.657, 2.509, 17.585], [4.598, 1.714, 21.574], [8.1, 5.701, 23.157], [1.102, 1.713, 21.572], [9.85, 3.117, 22.058], [1.258, 7.754, 18.016], [6.351, 4.546, 23.587], [6.358, 0.48, 19.46], [4.599, 5.701, 23.159], [8.101, 1.713, 21.574], [6.317, 9.501, 18.03], [1.1, 5.7, 23.156], [9.85, 6.988, 23.531], [0.941, 1.645, 19.384], [4.6, 4.235, 21.77], [4.714, 8.112, 17.916], [9.85, 8.367, 22.062], [9.83, 0.324, 19.818], [4.603, 9.487, 21.767], [9.85, 1.737, 23.527], [0.835, 3.717, 13.957], [2.851, 8.367, 22.061], [4.697, 1.774, 19.35], [1.101, 0.452, 23.154], [5.825, 2.3, 14.096], [4.581, 6.892, 19.514], [2.807, 2.417, 19.841], [6.349, 9.795, 23.592], [2.925, 8.242, 19.93], [9.85, 4.548, 23.585], [5.058, 6.774, 14.237], [6.441, 4.21, 18.113], [6.299, 9.78, 16.127], [1.368, 6.536, 19.57], [6.351, 1.735, 23.525], [8.1, 4.235, 21.768], [6.347, 6.986, 23.533], [3.754, 2.329, 15.408], [5.506, 5.353, 16.576], [6.381, 8.142, 19.954], [9.289, 3.557, 15.65], [0.589, 0.506, 15.568], [4.732, 1.777, 11.694], [10.553, 5.291, 19.003], [5.91, 3.033, 12.456], [7.855, 5.688, 10.985], [7.613, 1.505, 15.547], [5.873, 9.887, 12.38], [7.496, 3.092, 11.55], [8.167, 5.403, 17.95], [3.146, 6.411, 12.347], [8.702, 10.164, 14.038], [7.9, 7.852, 15.257], [7.554, 2.499, 9.81]]}, "run_times": ["melt and quench of 2 cells with the learned potential PET-MAD, 64 runs (161 atoms): 2,061 to 5,702 s each on 4 vCPUs (AMD EPYC, Intel Xeon).", "r²SCAN relaxation, 128 runs (161 atoms): 118 to 1,322 s each on 16 vCPUs (AMD EPYC, Intel Xeon).", "HSE06 single point, 4 runs (161 atoms): 533 to 965 s each on 16 vCPUs (AMD EPYC, Intel Xeon)."]}